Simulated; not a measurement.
{"formula": "Fr2AuBr", "space_group": "R-3m", "property": "spin–orbit splittings at the band edges", "method": {"name": "r²SCAN with spin–orbit coupling", "program": "dft", "known_error": "In our tests on 11 semiconductors with no atom heavier than tellurium, r²SCAN's split-off energies were typically 5% under the measured ones (in Carrier and Wei, arXiv:cond-mat/0403409), while its gaps are usually too narrow, and its spin splittings have had only one test against measurement (Sakano et al., arXiv:1205.3005)."}, "notes": ["The bands, and so the gap, were made self-consistent with spin–orbit coupling, with no atom moved.", "The crystal has an inversion, which with time reversal keeps every level twofold, so no band's spins are split.", "Coordinates of k are in the reciprocal axes of the conventional cell.", "The remaining notes are on the crystal's structure and ground state.", "Nearly all the compounds of Fr from which the hull is built are copies of like elements' compounds, so a missing competing phase is likelier than usual.", "In our tests on compounds of Rh, Ir, Pd, Pt or Au with oxygen or a halogen, the gap in r²SCAN+rVV10 was typically 30 to 50% narrower than HSE06's, which may itself be too wide."], "structure": {"cell": {"a": 5.142, "c": 25.501}, "sites": [["Fr", "6c", 0, 0, 0.251], ["Au", "3a", 0, 0, 0], ["Br", "3b", 0, 0, 0.5]], "relaxed_in": "r²SCAN+rVV10", "starting_structure": "a guess, made by putting other elements into another crystal's structure, with its cell estimated from like compounds, by learned potentials and a fit to DFT's volumes"}, "values": {"r²SCAN_gap_without_the_coupling_eV": 2.89, "r²SCAN_gap_with_the_coupling_eV": 2.82, "valence_top_at": "zone-boundary point k = (0.5, 0, 0.5)", "conduction_bottom_at": "zone-boundary point k = (0, 0, 1.5)", "valence_spin_splitting_meV": 0, "valence_spin_splitting_coefficient_α_eV_Å": 0, "conduction_spin_splitting_meV": 0, "conduction_spin_splitting_coefficient_α_eV_Å": 0}, "ground_state": {"method": "r²SCAN+rVV10", "program": "dft", "energy_above_hull_meV_per_atom": 86, "magnetic_order": "none"}, "notes_on_the_results": {"notes": ["Without the coupling, neither edge is a threefold level that lies clear of the other bands, so no split-off energy is given."]}, "run_times": {"this_property": ["r²SCAN single point, 2 runs (4 atoms): 5 s (49 k-points) and 13 s (242 k-points) on 4 vCPUs (Intel Xeon).", "r²SCAN single point with band energies, 2 runs (4 atoms, 49 k-points): 5 s (bands at 36 k-points) and 11 s (bands at 16 k-points) on 4 vCPUs (Intel Xeon).", "r²SCAN+SOC single point with band energies (4 atoms, 49 k-points, with a search for the band edges over many further k-points): 49 s on 16 vCPUs (Intel Xeon).", "Together these used 15 vCPU-minutes."]}}